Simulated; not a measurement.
{"formula": "Pd2VSe4", "space_group": "C2/m", "property": "electric field gradients and quadrupole couplings", "method": {"name": "r²SCAN", "program": "dft", "known_error": "In our tests on 74 crystals, none a known magnet or with a U, 83 quadrupole couplings lay typically 10% from the measured ones, but small ones can be far off, and in four salts with nearly degenerate d orbitals Fe's Mössbauer splittings were mostly 1.6 to 3 times too large."}, "notes": ["The gradients are for atoms at rest. Vzz is the tensor's principal value of largest size. A coupling is the size of eQVzz/h, for the isotope's tabulated quadrupole moment Q (Stone, IAEA, INDC(NDS)-0833, 2021). A site's number counts its element's sites in the structure's order.", "The gradients are those of the magnetic state, whose order, uneven filling of the orbitals or slight distortion can give a site a gradient or an asymmetry that the structure's symmetry forbids. Where it makes a site's atoms differ, the largest is given. An NQR line leaves out the hyperfine field of that order, which would split it.", "The remaining notes are on the crystal's structure and ground state.", "A non-collinear magnetic order, of which none was calculated, may be lower.", "Without a U, r²SCAN can turn an insulating sulfide or selenide with moments into a metal, as r²SCAN did GaV₄S₈ in our tests, though most such metals had no gap in HSE06 either.", "r²SCAN can give a metal moments that are too large, or that the real one lacks, and can choose the wrong order."], "caution": "Some of these results are doubtful; see the notes after them.", "structure": {"cell": {"a": 12.704, "b": 3.752, "c": 6.518, "beta": 118.96}, "sites": [["Pd", "4i", 0.2617, 0, 0.2898], ["V", "2a", 0, 0, 0], ["Se", "4i", 0.114, 0, 0.4442], ["Se", "4i", 0.374, 0, 0.0373]], "relaxed_in": "r²SCAN", "starting_structure": "a calculated one from the Alexandria database"}, "values": {"sites": {"Pd": {"Vzz_1e21_V_per_m2": null}, "V": {"Vzz_1e21_V_per_m2": 3.38, "asymmetry": 0.84, "Vzz_axis": "at 49° to its shortest bond (to Se)", "isotope": "51V", "quadrupole_coupling_size_MHz": 4.25, "highest_NQR_line_MHz": 0.841}, "Se1": {"Vzz_1e21_V_per_m2": -13.4, "asymmetry": 0.38}, "Se2": {"Vzz_1e21_V_per_m2": 9.76, "asymmetry": 0.4}}}, "ground_state": {"method": "r²SCAN", "program": "dft", "energy_above_hull_meV_per_atom": 94, "magnetic_order": "antiferromagnetic"}, "notes_on_the_results": {"notes": ["In 10²¹ V/m², Vzz comes out as −1.19 (asymmetry 0.76) at Pd. That isn't given as a value, since it's what is left of large parts that cancel, on which our codes have disagreed.", "By Löwdin's projections, V's d orbitals hold 3.81 electrons, and dxy + dx²−y² − (dxz + dyz)/2 − dz² is +0.19, with z along the axis of Vzz. These counts move charge from anions to cations, so they compare only between sites with like neighbours, and to about 0.03 electron. A positive imbalance makes Vzz more positive, but uneven p orbitals, which aren't counted, often outweigh it.", "At Se1 and Se2, a coarser mesh of k-points may change the gradient by up to a quarter, or by 0.04 × 10²¹ V/m² where it is small.", "Where the asymmetry is near 1, Vzz's sign and axis say little."]}, "run_times": {"this_property": ["r²SCAN single point with electric field gradients, 2 runs (14 atoms, spin-polarised): 79 s (735 k-points) and 88 s (432 k-points) on 16 vCPUs.", "r²SCAN single point (14 atoms, 432 k-points, spin-polarised): 1.8 min on 16 vCPUs (Intel Xeon).", "Together these used 74 vCPU-minutes."]}}